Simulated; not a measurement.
{"formula": "KAgMnBr6", "space_group": "P312", "property": "magnetic ground state among collinear orders", "method": {"name": "r²SCAN+U+rVV10 (U = 1.7 eV on Mn)", "program": "dft", "known_error": "On oxides and halides with a U in our tests, it told rightly whether a magnet has a net moment or is an antiferromagnet in 158 of 184, missed measured ordered moments by 0.3 μB on average, and gave an order to 10 of 11 that really have none. Its competing phases and elements may have used any of our builds. Put on one zero, their energies agreed within 0.13 meV per atom in nine of ten, but about one magnetic run in fifty ended in another state."}, "notes": ["The moments are spins alone, and a site's is that within a sphere whose radius is about 0.4 of its atom's shortest bond."], "caution": "Some of these results are doubtful; see the notes after them.", "values": {"magnetic_order": "antiferromagnetic", "kind_of_order_is_decided_in_this_method": true, "net_moment_μB_per_formula_unit": 0.0, "site_moments_μB": {"Ag": [0.43, -0.43], "Mn": [4.44, -4.44], "Br": [0.16, -0.16]}, "list_of_orders": [{"order": "the ground state's order (spins opposed in none of the Mn–Mn pairs at 6.86 Å and all at 6.97 Å)", "energy_meV_per_magnetic_atom": -1.5}, {"order": "parallel spins on Mn with Ag opposed", "energy_meV_per_magnetic_atom": 0}, {"order": "spins opposed in 2/3 of the Mn–Mn pairs at 6.86 Å and all at 6.97 Å", "energy_meV_per_magnetic_atom": 23}, {"order": "spins opposed in 2/3 of the Mn–Mn pairs at 6.86 Å and half at 6.97 Å", "energy_meV_per_magnetic_atom": 23}]}, "structure": {"cell": {"a": 6.861, "c": 6.97}, "sites": [["K", "1a", 0, 0, 0], ["Ag", "1d", "1/3", "2/3", 0.5], ["Mn", "1f", "2/3", "1/3", 0.5], ["Br", "6l", 0.3773, 0.0035, 0.7221]], "relaxed_in": "r²SCAN+U+rVV10 (U = 1.7 eV on Mn)", "starting_structure": "a calculated one from the Alexandria database"}, "ground_state": {"method": "r²SCAN+U+rVV10", "program": "dft", "energy_above_hull_meV_per_atom": 94}, "notes_on_the_results": {"notes": ["By their coarse meshes of k-points, the list's energies can be several meV off.", "Spins are parallel out to 6.86 Å, and opposed in all of the Mn–Mn pairs at 6.97 Å and in all at 9.78 Å. The spins form alternating (001) layers, 7.0 Å apart.", "This is the lowest state found from 13 collinear starts. The list's distances and energies, per Mn, are from rougher runs with fewer k-points, on the structure relaxed from parallel spins. With the full k-points, and relaxed only where that promised a gain, this state lies 1.5 meV per Mn below the state whose large Mn spins are parallel. Relaxing this order promised next to no gain, so its structure is the one to which the parallel start relaxed. The list leaves out further states, from +23 up.", "The electrons with a U may settle in several states, and this is the lowest that a search found in this cell.", "The crystal has moments on Ag, which has no U, and in our tests on such compounds so narrow a gap in r²SCAN+U+rVV10 was typically a seventh of HSE06's."]}}